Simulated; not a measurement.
{"formula": "LaMn3Ge2", "space_group": "P6_3/mmc", "property": "magnetocrystalline anisotropy and orbital moments", "method": {"name": "r²SCAN with spin–orbit coupling, in the projected form, by second variation, summed by tetrahedra", "program": "dft", "known_error": "On 20 ferromagnetic metals in our tests, given their measured structures and orders, it had the measured easy direction for 16 and the anisotropy constant within a factor of two for 10, but another order can reverse its sign. r²SCAN has no unique form for spins that can tilt. On 60 random magnets with small cells, in the DFT code but with smearing, older PAW data and coarser k-meshes, the spin–orbit part in its multicollinear form, which we trust less, differed from the projected form's by a median of 21%, and had the other sign for 6. In the projected form, second variation came within 10% of self-consistent runs for 56 of the 58 of those that had both."}, "notes": ["These values belong to the calculated collinear order, which may well not be the real one, and another order would have others.", "The anisotropy field is 2K/M, the magnetic hardness is √(K/μ₀M²), and the bound on the energy product is for a coercivity as large as that field.", "The anisotropy is for 0 K, and includes the dipolar energy. We haven't tested the orbital moments against measurements.", "The remaining notes are on the crystal's structure and ground state.", "r²SCAN can give a metal moments that are too large, or that the real one lacks, and can choose the wrong order.", "r²SCAN's large moments on Mn made several metals' volumes over 5% too large in our tests."], "values": {"anisotropy_constant_MJ_per_m3": 0.79, "anisotropy_energy_meV_per_magnetic_atom": 0.19, "easy_axis": "c", "direction_is_clear_of_the_k_point_error": true, "anisotropy_field_T": 6.2, "magnetic_hardness_parameter": 3.13, "bound_on_the_energy_product_kJ_per_m3": 20, "spin_magnetisation_T": 0.32, "orbital_moments_μB": {"spins along c": {"La": -0.011, "Mn1": 0.008, "Mn2": 0.014}, "spins along a": {"La": -0.004, "Mn1": 0.009, "Mn2": 0.014}}}, "structure": {"cell": {"a": 4.291, "c": 14.474}, "sites": [["La", "2b", 0, 0, 0.25], ["Mn", "2a", 0, 0, 0], ["Mn", "4f", "1/3", "2/3", 0.0716], ["Ge", "4f", "1/3", "2/3", 0.6127]], "relaxed_in": "r²SCAN", "starting_structure": "a calculated one from the Alexandria database"}, "ground_state": {"method": "r²SCAN", "program": "dft", "energy_above_hull_meV_per_atom": 53, "magnetic_order": "ferrimagnetic"}, "notes_on_the_results": {"notes": ["In the calculated order, spins are opposed in all of the Mn1–Mn2 pairs at 2.69 Å and in none of the Mn2–Mn2 pairs at 3.23 Å. An element's sites are numbered as they come in the structure. The real crystal's pattern can be another.", "Spin–orbit coupling is added to the collinear state by second variation. In r²SCAN the spin moments within atomic spheres are La −0.07, Mn1 −3.91, Mn2 3.61, Ge −0.08 μB.", "The easy axis is c. Spins at right angles to it, along a, cost 0.190 meV per magnetic atom more, so K = 0.79 MJ/m³, to within about 0.02 from the k-points and how they are summed.", "In meV per magnetic atom, the energy along a less that along c is made of +0.130 from spin–orbit coupling in second variation with smearing, +0.012 from removing the smearing and +0.048 from the dipolar fields between the atoms (without a sample's shape). Half the change in each element's spin–orbit energy is La +0.029, Mn +0.086, Ge +0.015. That splits what two elements cause together equally between them, and would add up to the first part if second order were exact.", "Orbital moments are means over a site's atoms, projected on orthogonalised (Löwdin) atomic orbitals, in second variation, and positive where parallel to the atom's spin.", "The dipolar part is summed over the spin density of the run without spin–orbit coupling. It leaves out each atom's field on itself, taking an atom to be all the points that lie nearest to it.", "In its projected form, r²SCAN sees the spin density only along the direction that is being tested, so a tilt of the spins away from that direction has no exchange field.", "The finest k-mesh has 1,944 points. The directions' energies are summed on it by tetrahedra, which have no smearing but converge more slowly with the k-mesh. The density, the spin and orbital moments and the elements' shares have a Gaussian smearing of 0.1 eV. The PAW data and the cutoff, of 528 eV, are the defaults of the DFT code."]}, "run_times": {"this_property": ["r²SCAN single point (12 atoms, 243 k-points, spin-polarised): 33 s on 4 vCPUs (Intel Xeon).", "NumPy and SciPy, dipolar sum over the spin density: 10 s on 4 vCPUs (Intel Xeon).", "r²SCAN single point with force-theorem magnetic anisotropy, continued from the converged state (12 atoms, 243 k-points, 1,944-point k-mesh for the non-self-consistent bands, spin-polarised): 4.6 min on 4 vCPUs (Intel Xeon).", "Together these used 21 vCPU-minutes."]}}